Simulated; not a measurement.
{"formula": "La2YS3", "space_group": "P-3m1", "property": "electric field gradients and quadrupole couplings", "method": {"name": "r²SCAN", "program": "dft", "known_error": "In our tests on 74 crystals, 83 quadrupole couplings of various elements lay typically 10% from the measured ones, and within 25% four times in five, though small ones can be far off."}, "notes": ["The gradients are for atoms at rest. Vzz is the tensor's principal value of largest size. A coupling is the size of eQVzz/h, for the isotope's tabulated quadrupole moment Q (Stone, IAEA, INDC(NDS)-0833, 2021). A site's number counts its element's sites in the structure's order."], "caution": "Some of these results are doubtful; see the notes after them.", "values": {"sites": {"La": {"Vzz_1e21_V_per_m2": -1.81, "asymmetry": 0.0, "Vzz_axis": "along c", "isotope": "139La", "quadrupole_coupling_size_MHz": 8.99, "highest_NQR_line_MHz": 1.93}, "Y": {"Vzz_1e21_V_per_m2": 0.87, "asymmetry": 0.0}, "S1": {"Vzz_1e21_V_per_m2": 0.57, "asymmetry": 0.0, "isotope": "33S", "quadrupole_coupling_size_MHz": 0.954, "highest_NQR_line_MHz": 0.477}, "S2": {"Vzz_1e21_V_per_m2": -0.53, "asymmetry": 0.0, "isotope": "33S", "quadrupole_coupling_size_MHz": 0.888, "highest_NQR_line_MHz": 0.444}}}, "structure": {"cell": {"a": 4.062, "c": 10.072}, "sites": [["La", "2d", "1/3", "2/3", 0.3288], ["Y", "1a", 0, 0, 0], ["S", "1b", 0, 0, 0.5], ["S", "2d", "1/3", "2/3", 0.8504]], "relaxed_in": "r²SCAN", "starting_structure": "a calculated one from the Open Quantum Materials Database"}, "ground_state": {"method": "r²SCAN", "program": "dft", "energy_above_hull_meV_per_atom": 3, "magnetic_order": "none"}, "notes_on_the_results": {"notes": ["At Y, S1 and S2, a coarser mesh of k-points may change the gradient by up to a quarter, or by 0.04 × 10²¹ V/m² where it is small."]}, "run_times": {"this_property": ["r²SCAN single point with electric field gradients (6 atoms, 3,087 k-points): 8 s on 16 vCPUs (AMD EPYC).", "r²SCAN single point with electric field gradients (6 atoms, 1,701 k-points): 18 s on 4 vCPUs (AMD EPYC).", "Together these used 3.3 vCPU-minutes."]}}